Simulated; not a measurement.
{"formula": "Ca2SiS4", "space_group": "Pnma", "property": "band gap", "method": {"name": "HSE06, without phonons or spin–orbit coupling, but for the values that name the coupling", "program": "dft"}, "notes": ["HSE06's band edges were sought on its k-mesh, at points where the ground state's bands lie at or near their edges, and where its own levels pointed to a narrower gap. So a place that symmetry doesn't fix is usually taken from those bands, and is only rough.", "Coordinates of k are in the reciprocal axes of the conventional cell."], "caution": "The crystal's structure or ground state is in some doubt; see the notes after the results.", "values": {"band_gap_eV": 4.25, "gap_type": "direct", "valence_top_at": "near k = (0, 0, 0.45)", "conduction_bottom_at": "near k = (0, 0, 0.45)", "least_direct_gap_eV": 4.25, "band_gap_with_spin_orbit_eV": 4.25}, "structure": {"cell": {"a": 13.585, "b": 8.19, "c": 6.218}, "sites": [["Ca", "4a", 0, 0, 0], ["Ca", "4c", 0.227, 0.25, 0.4828], ["Si", "4c", 0.4067, 0.25, 0.9055], ["S", "4c", 0.0532, 0.25, 0.7223], ["S", "4c", 0.4074, 0.25, 0.2455], ["S", "8d", 0.167, 0.5438, 0.2688]], "relaxed_in": "r²SCAN", "starting_structure": "a calculated one from the Materials Project"}, "ground_state": {"method": "r²SCAN", "program": "dft", "energy_above_hull_meV_per_atom": 0, "band_gap_eV": 3.54, "magnetic_order": "none"}, "notes_on_the_results": {"notes": ["Spin–orbit coupling doesn't change the gap in r²SCAN on this structure, and so is taken not to change HSE06's.", "The remaining notes are on the crystal's structure and ground state.", "Learned potentials relaxed some other structures of this formula and put them higher, and DFT didn't calculate them, so one may still be lower."], "on_the_method": {"known_error": "In our tests on crystals other than halides to which it gave 4 to 6 eV, HSE06 missed 14 measured band gaps by 0.4 eV on average, nearly always too narrow, and 28 edges of absorption by as much, either way."}}, "run_times": {"this_property": ["HSE06 single point with band energies (28 atoms, 8 k-points, bands at 1 k-point): 17 s on 16 vCPUs (AMD EPYC).", "r²SCAN+SOC single point with band energies (28 atoms, 18 k-points, with a search for the band edges over many further k-points): 36 s on 16 vCPUs (AMD EPYC).", "Together these used 14 vCPU-minutes.", "Of these, the runs added for a study of the band edges with spin–orbit coupling (methods run: r²SCAN+SOC) used 9.6 vCPU-minutes.", "A calculation may also rest on runs that weren't added for it."]}}